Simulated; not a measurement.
{"formula": "CsCuIBr6", "space_group": "P1", "property": "electric field gradients and quadrupole couplings", "method": {"name": "r²SCAN+rVV10", "program": "dft", "known_error": "In our tests on 74 crystals, none a known magnet or with a U, 83 quadrupole couplings lay typically 10% from the measured ones, but small ones can be far off, and in four salts with nearly degenerate d orbitals Fe's Mössbauer splittings were mostly 1.6 to 3 times too large."}, "notes": ["The gradients are for atoms at rest. Vzz is the tensor's principal value of largest size. A coupling is the size of eQVzz/h, for the isotope's tabulated quadrupole moment Q (Stone, IAEA, INDC(NDS)-0833, 2021). A site's number counts its element's sites in the structure's order.", "Spin–orbit coupling is left out, which can move the gradients at and beside I. In our tests it moved some heavy elements' by next to nothing, and Bi's in Bi₂Se₃ by over half.", "The gradients are those of the magnetic state, whose order, uneven filling of the orbitals or slight distortion can give a site a gradient or an asymmetry that the structure's symmetry forbids. Where it makes a site's atoms differ, the largest is given. An NQR line leaves out the hyperfine field of that order, which would split it.", "The remaining notes are on the crystal's structure and ground state.", "Without a U, the gap in r²SCAN+rVV10 of a compound with moments on an open d shell can be several times too narrow.", "r²SCAN+rVV10 can choose the wrong magnetic order, or give one to a crystal that really has none."], "caution": "Some of these results are doubtful; see the notes after them.", "structure": {"cell": {"a": 6.02, "b": 6.665, "c": 8.553, "alpha": 93.71, "beta": 84.17, "gamma": 69.19}, "sites": [["Cs", "1a", 0, 0, 0], ["Cu", "1a", 0.5094, 0.6808, 0.2894], ["I", "1a", 0.3465, 0.3999, 0.6205], ["Br", "1a", 0.1525, 0.7868, 0.496], ["Br", "1a", 0.4563, 1.0275, 0.2306], ["Br", "1a", 0.5051, 0.5192, 0.035], ["Br", "1a", 0.5448, 0.0243, 0.7273], ["Br", "1a", 0.7677, 0.3794, 0.3985], ["Br", "1a", 0.9453, 0.4892, 0.8107]], "relaxed_in": "r²SCAN+rVV10", "starting_structure": "a calculated one from the Alexandria database"}, "values": {"sites": {"Cs": {"Vzz_1e21_V_per_m2": -5.17, "asymmetry": 0.4, "isotope": "133Cs", "quadrupole_coupling_size_MHz": 0.429, "highest_NQR_line_MHz": 0.09}, "Cu": {"Vzz_1e21_V_per_m2": -11.5, "asymmetry": 0.43, "Vzz_axis": "at 75° to its shortest bond (to Br)", "isotope": "63Cu", "quadrupole_coupling_size_MHz": 61.2, "highest_NQR_line_MHz": 31.5}, "I": {"Vzz_1e21_V_per_m2": -150, "asymmetry": 0.19, "isotope": "127I", "quadrupole_coupling_size_MHz": 2491, "highest_NQR_line_MHz": 742}, "Br1": {"Vzz_1e21_V_per_m2": 34.8, "asymmetry": 0.84, "isotope": "79Br", "quadrupole_coupling_size_MHz": 260, "highest_NQR_line_MHz": 144}, "Br2": {"Vzz_1e21_V_per_m2": 32.1, "asymmetry": 0.28, "isotope": "79Br", "quadrupole_coupling_size_MHz": 239, "highest_NQR_line_MHz": 121}, "Br3": {"Vzz_1e21_V_per_m2": 24.2, "asymmetry": 0.97, "isotope": "79Br", "quadrupole_coupling_size_MHz": 181, "highest_NQR_line_MHz": 104}, "Br4": {"Vzz_1e21_V_per_m2": 60.0, "asymmetry": 0.14, "isotope": "79Br", "quadrupole_coupling_size_MHz": 448, "highest_NQR_line_MHz": 225}, "Br5": {"Vzz_1e21_V_per_m2": -27.0, "asymmetry": 0.15, "isotope": "79Br", "quadrupole_coupling_size_MHz": 202, "highest_NQR_line_MHz": 101}, "Br6": {"Vzz_1e21_V_per_m2": 74.5, "asymmetry": 0.1, "isotope": "79Br", "quadrupole_coupling_size_MHz": 556, "highest_NQR_line_MHz": 279}}}, "ground_state": {"method": "r²SCAN+rVV10", "program": "dft", "energy_above_hull_meV_per_atom": 62, "magnetic_order": "antiferromagnetic"}, "notes_on_the_results": {"notes": ["By Löwdin's projections, Cu's d orbitals hold 9.50 electrons, and dxy + dx²−y² − (dxz + dyz)/2 − dz² is −0.42, with z along the axis of Vzz. These counts move charge from anions to cations, so they compare only between sites with like neighbours, and to about 0.03 electron. A positive imbalance makes Vzz more positive, but uneven p orbitals, which aren't counted, often outweigh it.", "Where the asymmetry is near 1, Vzz's sign and axis say little."]}, "run_times": {"this_property": ["r²SCAN+rVV10 single point with electric field gradients (18 atoms, 60 k-points, spin-polarised): 90 s on 16 vCPUs (Intel Xeon).", "r²SCAN+rVV10 single point (18 atoms, 60 k-points, spin-polarised): 1.9 min on 16 vCPUs (Intel Xeon).", "Together these used 55 vCPU-minutes."]}}